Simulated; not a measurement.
{"formula": "Ag3TiF9", "space_group": "Cc", "property": "electric field gradients and quadrupole couplings", "method": {"name": "r²SCAN", "program": "dft", "known_error": "In our tests on 74 crystals, none a known magnet or with a U, 83 quadrupole couplings lay typically 10% from the measured ones, but small ones can be far off, and in four salts with nearly degenerate d orbitals Fe's Mössbauer splittings were mostly 1.6 to 3 times too large."}, "notes": ["The gradients are for atoms at rest. Vzz is the tensor's principal value of largest size. A coupling is the size of eQVzz/h, for the isotope's tabulated quadrupole moment Q (Stone, IAEA, INDC(NDS)-0833, 2021). A site's number counts its element's sites in the structure's order.", "The gradients are those of the magnetic state, whose order, uneven filling of the orbitals or slight distortion can give a site a gradient or an asymmetry that the structure's symmetry forbids. Where it makes a site's atoms differ, the largest is given. An NQR line leaves out the hyperfine field of that order, which would split it.", "The remaining notes are on the crystal's structure and ground state.", "r²SCAN can choose the wrong magnetic order, or give one to a crystal that really has none."], "caution": "Some of these results are doubtful; see the notes after them.", "values": {"sites": {"Ag1": {"Vzz_1e21_V_per_m2": -8.68, "asymmetry": 0.88}, "Ag2": {"Vzz_1e21_V_per_m2": 5.54, "asymmetry": 0.7}, "Ag3": {"Vzz_1e21_V_per_m2": -7.19, "asymmetry": 0.57}, "Ti": {"Vzz_1e21_V_per_m2": 2.26, "asymmetry": 0.25, "Vzz_axis": "at 77° to its shortest bond (to F)", "isotope": "49Ti", "quadrupole_coupling_size_MHz": 13.5, "highest_NQR_line_MHz": 2.87}, "F1": {"Vzz_1e21_V_per_m2": -11.6, "asymmetry": 0.47}, "F2": {"Vzz_1e21_V_per_m2": -5.46, "asymmetry": 0.57}, "F3": {"Vzz_1e21_V_per_m2": 8.2, "asymmetry": 0.44}, "F4": {"Vzz_1e21_V_per_m2": 16.9, "asymmetry": 0.31}, "F5": {"Vzz_1e21_V_per_m2": 4.73, "asymmetry": 0.84}, "F6": {"Vzz_1e21_V_per_m2": 19.8, "asymmetry": 0.1}, "F7": {"Vzz_1e21_V_per_m2": 7.23, "asymmetry": 0.47}, "F8": {"Vzz_1e21_V_per_m2": 8.07, "asymmetry": 0.65}, "F9": {"Vzz_1e21_V_per_m2": 6.5, "asymmetry": 0.25}}}, "structure": {"cell": {"a": 11.322, "b": 7.512, "c": 9.501, "beta": 99.29}, "sites": [["Ag", "4a", 0, 0.0818, 0], ["Ag", "4a", 0.173, 0.3026, 0.7084], ["Ag", "4a", 0.2908, 0.1881, 0.1042], ["Ti", "4a", -0.0017, 0.3552, 0.3079], ["F", "4a", 0.1358, 0.2399, 0.9422], ["F", "4a", 0.1484, 0.602, 0.7527], ["F", "4a", 0.0329, 0.111, 0.3326], ["F", "4a", 0.1919, -0.0367, 0.129], ["F", "4a", 0.3489, 0.1839, 0.8558], ["F", "4a", 0.3782, 0.4262, 0.08], ["F", "4a", 0.4497, 0.0943, 0.2606], ["F", "4a", 0.4339, 0.202, 0.614], ["F", "4a", 0.5602, 0.102, 0.9944]], "relaxed_in": "r²SCAN", "starting_structure": "a calculated one from the Alexandria database"}, "ground_state": {"method": "r²SCAN", "program": "dft", "energy_above_hull_meV_per_atom": 33, "magnetic_order": "antiferromagnetic"}, "notes_on_the_results": {"notes": ["Where the asymmetry is near 1, Vzz's sign and axis say little.", "The remaining notes are on the crystal's structure and ground state.", "The crystal's relaxation moved far from the starting structure.", "Without a U, the gap in r²SCAN of a compound with moments on an open d shell can be several times too narrow."]}, "run_times": {"this_property": ["r²SCAN single point with electric field gradients (52 atoms, 54 k-points, spin-polarised): 2.6 min on 16 vCPUs (AMD EPYC)."]}}